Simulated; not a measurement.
{"formula": "Zr6CoGa2", "space_group": "P-62m", "property": "Raman spectrum", "method": {"name": "harmonic modes at Γ, from force constants by displacements in r²SCAN", "program": "The DFT code, with our own scripts for the modes and their symmetries", "known_error": "In our tests on 8 metals, half of 23 measured Raman lines were met within 2.1%, but three were 13 to 15% off."}, "notes": ["The lines' areas aren't calculated.", "Scattering by magnons is left out.", "The k-points can move a metal's low modes far: in our tests a denser mesh raised one by half in one metal, and made a large imaginary one real in another.", "The remaining notes are on the crystal's structure and ground state.", "r²SCAN puts the magnetic metals Cr, Fe and Co too low in energy beside many of their compounds, so one that has been made can seem unstable, most of all where that element is among its competing phases."], "caution": "Some of these results are doubtful; see the notes after them.", "structure": {"cell": {"a": 7.83, "c": 3.362}, "sites": [["Zr", "3f", 0.4049, 0, 0], ["Zr", "3g", 0.7523, 0, 0.5], ["Co", "1a", 0, 0, 0], ["Ga", "2d", "1/3", "2/3", 0.5]], "relaxed_in": "r²SCAN", "starting_structure": "a calculated one from the Materials Project"}, "values": {"lines_allowed_by_symmetry": 10, "strongest_line_cm-1": null, "strongest_line_percent_of_area": null, "strongest_line_efficiency_1e-9_per_cm_per_sr": null, "total_efficiency_1e-9_per_cm_per_sr": null, "lines": [{"frequency_cm-1": 105, "symmetry": "E′", "kinetic_energy_and_motion": "Zr 66%, Ga 31%"}, {"frequency_cm-1": 117, "symmetry": "E″", "kinetic_energy_and_motion": "Zr 100%"}, {"frequency_cm-1": 122, "symmetry": "E′", "kinetic_energy_and_motion": "Zr 59%, Co 23%, Ga 19%"}, {"frequency_cm-1": 135, "symmetry": "A1′", "kinetic_energy_and_motion": "Zr 100%"}, {"frequency_cm-1": 139, "symmetry": "E″", "kinetic_energy_and_motion": "Zr 100%"}, {"frequency_cm-1": 174, "symmetry": "E′", "kinetic_energy_and_motion": "Zr 84%"}, {"frequency_cm-1": 180, "symmetry": "E′", "kinetic_energy_and_motion": "Co 44%, Ga 36%, Zr 20%"}, {"frequency_cm-1": 191, "symmetry": "E′", "kinetic_energy_and_motion": "Zr 53%, Ga 35%"}, {"frequency_cm-1": 198, "symmetry": "A1′", "kinetic_energy_and_motion": "Zr 100%"}, {"frequency_cm-1": 217, "symmetry": "E′", "kinetic_energy_and_motion": "Ga 54%, Zr 45%"}], "optical_modes_by_where_symmetry_allows_them": {"Raman": "2A1′ + 2E″", "infrared": "3A2″", "Raman and infrared": "6E′", "neither Raman nor infrared": "A1″ + 2A2′"}}, "ground_state": {"method": "r²SCAN", "program": "dft", "energy_above_hull_meV_per_atom": 11, "magnetic_order": "ferromagnetic", "kind_of_order_is_decided_in_this_method": false}, "notes_on_the_results": {"notes": ["In r²SCAN the crystal has no gap, so any laser would be in resonance.", "A separate calculation of its harmonic spectrum, by frozen waves, found no imaginary mode at its own wavevectors.", "The remaining notes are on the crystal's structure and ground state.", "The magnetic order is undecided, since the lowest states are too close to rank with confidence. DFT often gives a metal weak moments that the real one lacks, so this one's may not be real."]}, "run_times": {"this_property": ["r²SCAN finite-difference Γ-point phonons with their ground state (9 atoms, 735 k-points, spin-polarised): 15 min on 16 vCPUs (Intel Xeon)."]}}